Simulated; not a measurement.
{"formula": "K3Sr2OsO6", "space_group": "C2/m", "property": "refractive index and optical absorption", "method": {"name": "r²SCAN by independent particles, moved to HSE06's gap, without excitons, local fields, phonons or spin–orbit coupling", "program": "dft", "known_error": "We have no test on magnets, and in our tests on 54 other crystals with direct gaps over 1.2 eV, it missed the refractive index measured below the gap by 3% on average."}, "notes": ["In a magnet one shift for all transitions is crude, and those within an ion's own shell, which colour many such crystals, are missing. If p, d or f levels of Os form a band edge, spin–orbit coupling mixes them, which can brighten a weak or forbidden transition, though not one that parity forbids.", "Spin–orbit coupling, which is left out, may change the gap and this spectrum.", "The onsets share the error of HSE06's gap. In our one test on a magnet of a 4d or 5d metal HSE06's gap was about 2 eV wider than the measured one, and in 44 magnetic insulators of 3d metals it missed by 0.7 eV on average.", "The remaining notes are on the crystal's structure and ground state.", "With spin–orbit coupling a gap in r²SCAN is usually too narrow, so it needn't be nearer the real one than the gap without.", "The magnetic orders were compared without spin–orbit coupling, which is strong on Os, and can change which is lowest.", "r²SCAN can choose the wrong magnetic order, or give one to a crystal that really has none."], "caution": "The crystal's structure or ground state is in some doubt; see the notes after the results.", "values": {"refractive_index_at_long_wavelengths": 1.91, "electronic_permittivity": 3.64, "refractive_index_at_589_nm": 1.97, "refractive_index_at_589_nm_by_polarisation": {"at 8° from c": 1.94, "nearly perpendicular to the bc plane": 1.98, "along b": 1.99}, "birefringence_at_long_wavelengths": 0.043, "birefringence_at_589_nm": 0.051, "abbe_number": 16, "onset_of_direct_absorption_at_1_per_μm_eV": 3.05, "onset_above_band_gap_eV": 0.09, "onset_of_direct_absorption_at_10_per_μm_eV": 3.14, "direct_absorption_at_589_nm_per_μm": 0, "efficiency_of_an_ideal_solar_cell_0.5_μm_thick_by_direct_absorption_percent": 2.3}, "structure": {"cell": {"a": 6.058, "b": 10.489, "c": 6.421, "beta": 108.48}, "sites": [["K", "2a", 0, 0, 0], ["K", "4g", 0, 0.337, 0], ["Sr", "4h", 0, 0.1669, 0.5], ["Os", "2d", 0, 0.5, 0.5], ["O", "4i", 0.2878, 0, 0.687], ["O", "8j", 0.2004, 0.3626, 0.6888]], "relaxed_in": "r²SCAN", "starting_structure": "a calculated one from the Alexandria database"}, "ground_state": {"method": "r²SCAN", "program": "dft", "energy_above_hull_meV_per_atom": 11, "magnetic_order": "antiferromagnetic"}, "notes_on_the_results": {"notes": ["Every transition is moved up by 1.27 eV, which makes the least direct gap 2.97 eV, as in HSE06. That is also its band gap, to within 0.02 eV.", "The transition across r²SCAN's least direct gap is forbidden or nearly so: its Kane energy 2|p|²/m is under 0.01 eV. The first transition at that point whose mean Kane energy is 1 eV or more lies 2.00 eV higher.", "The polarisations' onsets lie close together: their spread, from where one reaches 1 per μm to where all do, is 0.07 eV.", "Up to 10 eV, the mean ε₂, smoothed by 0.1 eV, has peaks of 1.2 at 3.2 eV, 6.0 at 5.0 eV, 3.2 at 7.3 eV and 4.4 at 9.2 eV.", "Sunlight (AM1.5G) offers 2.1 mA/cm² above the band gap of 2.95 eV, of which a film 500 nm thick on a mirror, with no reflection at its front, absorbs 1.0. With only the radiative loss of a perfect absorber with that gap, a film's efficiency would be 2.3%.", "The remaining notes are on the crystal's structure and ground state.", "Without a U, the gap in r²SCAN of a compound with moments on an open d shell can be several times too narrow."]}, "run_times": {"this_property": ["HSE06 single point with band energies (24 atoms, 24 k-points, bands at 5 k-points, spin-polarised): 2.0 min on 16 vCPUs (Intel Xeon).", "r²SCAN single point with independent-particle optics (24 atoms, 108 k-points, 209 bands, k·p interpolation between the k-points, spin-polarised): 1.8 min on 16 vCPUs (Intel Xeon).", "r²SCAN single point with independent-particle optics (24 atoms, 108 k-points, 1 k-point for the optics, 66 empty bands, spin-polarised): 2.2 min on 16 vCPUs (Intel Xeon).", "Together these used 96 vCPU-minutes."]}}